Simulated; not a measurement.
{"formula": "Au6ZnSn", "space_group": "C2/m", "property": "Mössbauer parameters", "of": {"nucleus": "119Sn"}, "method": {"name": "r²SCAN", "program": "dft", "known_error": "In our tests its isomer shifts missed 27 measured ones by 0.12 mm/s on average, and its splittings were typically a quarter off, and too large for tin(II)."}, "notes": ["The parameters are for atoms at rest. Velocities are for the γ ray of 23.87 keV. The splitting has the sign of eQVzz, for the excited level's tabulated quadrupole moment Q of −132 mb (Stone, IAEA, INDC(NDS)-0833, 2021).", "The isomer shift is against CaSnO₃ or SnO₂, from the density at the nucleus by a straight line that is fitted to the measured shifts of 27 sites. How well it ranks similar crystals hasn't been tested.", "Spin–orbit coupling is left out, which can move the gradients at and beside Au and Sn. In our tests it moved some heavy elements' by next to nothing, and Bi's in Bi₂Se₃ by over half."], "values": {"sites": {"Sn": {"isomer_shift_mm_per_s": 2.4, "quadrupole_splitting_mm_per_s": 0.48, "Vzz_1e21_V_per_m2": -5.74, "asymmetry": 0.06, "Vzz_axis": "towards a neighbouring Au"}}}, "structure": {"cell": {"a": 7.378, "b": 7.099, "c": 6.59, "beta": 121.7}, "sites": [["Au", "4i", 0.2782, 0, 0.4737], ["Au", "8j", 0.1053, 0.2183, 0.7517], ["Zn", "2a", 0, 0, 0], ["Sn", "2b", 0, 0.5, 0]], "relaxed_in": "r²SCAN", "starting_structure": "a calculated one from the Alexandria database"}, "ground_state": {"method": "r²SCAN", "program": "dft", "energy_above_hull_meV_per_atom": 62, "magnetic_order": "none"}, "notes_on_the_results": {"notes": ["By Löwdin's projections, Sn's valence shell holds 1.73 s and 2.90 p electrons, of which the p orbital along the axis of Vzz holds 0.99 electrons, and the two across it 0.95 each on average. These counts move charge from anions to cations, so they compare only between sites with like neighbours, and to about 0.03 electron. In our tests an imbalance of under 0.2 electron followed the gradient poorly. In a few test crystals an s electron was worth about +3.6 mm/s of shift, and a p electron −0.4."]}, "run_times": {"this_property": ["r²SCAN single point with electric field gradients, 2 runs (8 atoms): 20 s (1,350 k-points) and 40 s (2,873 k-points) on 16 vCPUs (AMD EPYC).", "r²SCAN single point (8 atoms, 600 k-points): 19 s on 16 vCPUs (AMD EPYC).", "Together these used 21 vCPU-minutes."]}}